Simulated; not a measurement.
{"formula": "Na2PtIr2S6", "space_group": "C2/m", "property": "orbital make-up of the electronic states", "method": {"name": "r²SCAN, with Löwdin's projections of the states", "program": "our DFT code", "known_error": "In our tests on 61 crystals, our DFT code and VASP agreed within 0.05 eV on a centre and 1 point on a share nine times in ten, but another choice of orbitals often changes a share by 10 to 60% of itself, and typically moves a centre by 0.1 eV, or by 0.3 for an early metal's d and 0.7 for a metal's p."}, "notes": ["Our DFT code projects the states on free atoms' orbitals, made orthogonal by Löwdin's method, and our own script averages over energy, so counts and shares are approximate.", "A shell's centre is the mean energy of the middle 80% of its filled states, over all its element's atoms, and its marks are the means around their 10% and 90% points. Its count includes its share of the bonds, so a formally empty shell has one too.", "Energies are from the valence-band top, and states are counted down to −12 eV, or −17 for S 3p. A shell may have gaps between its marks, so its centre is a mean and needn't be a level. Weight in a distant band can pull a mark far out, and the centre too.", "The shares of the highest filled and the lowest empty state are means over any states that are degenerate with them. Those within 0.3 eV can differ, since a flatter band nearby can outweigh that state.", "The rest of the states lies in shells that aren't named, such as most elements' outer s, or in no orbital, as between the atoms. Most metals' empty p shells aren't projected on, so their neighbours' counts and shares take in part of that weight.", "These states are calculated without spin–orbit coupling, which would split Ir 5d and Pt 5d.", "The remaining notes are on the crystal's structure and ground state.", "The gap in r²SCAN is typically 20 to 30% too narrow, by our tests."], "values": {"filled_shells": {"Pt 5d": {"electrons_per_atom": 8.3, "centre_eV": -4.12, "lower_mark_eV": -6.2, "upper_mark_eV": -1.7}, "Ir 5d": {"electrons_per_atom": 7.6, "centre_eV": -2.56, "lower_mark_eV": -5.7, "upper_mark_eV": -0.4}, "S 3p": {"electrons_per_atom": 4.6, "centre_eV": -3.72, "lower_mark_eV": -6.2, "upper_mark_eV": -0.9}}, "shares_within_0.3_eV_of_the_valence_band_top_percent": {"Ir 5d": 52, "S 3p": 42, "Pt 5d": 3, "the rest": 4}, "shares_within_0.3_eV_of_the_conduction_band_bottom_percent": {"S 3p": 45, "Pt 5d": 26, "Ir 5d": 11, "the rest": 18}, "shares_of_the_highest_filled_state_percent": {"Ir 5d": 49, "S 3p": 44, "Pt 5d": 4, "the rest": 3}, "shares_of_the_lowest_empty_state_percent": {"S 3p": 35, "Pt 5d": 25, "Ir 5d": 15, "the rest": 26}}, "structure": {"cell": {"a": 6.223, "b": 10.81, "c": 6.713, "beta": 107.91}, "sites": [["Na", "4g", 0, 0.1648, 0], ["Pt", "2c", 0, 0, 0.5], ["Ir", "4h", 0, 0.3325, 0.5], ["S", "4i", 0.2724, 0, 0.3123], ["S", "8j", 0.2288, 0.1678, 0.6859]], "relaxed_in": "r²SCAN", "starting_structure": "a calculated one from the Alexandria database"}, "ground_state": {"method": "r²SCAN", "program": "our DFT code", "energy_above_hull_meV_per_atom": 0, "magnetic_order": "none"}, "run_times": {"this_property": ["Our DFT code, r²SCAN single point with density of states (11 atoms, 100 k-points, 1,089-point k-mesh for the density of states): 30 s on 16 vCPUs (Intel Xeon)."]}}